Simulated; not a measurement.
{"formula": "V4Cr3Ir", "space_group": "P4/mmm", "property": "magnetic moments under pressure", "method": {"name": "r²SCAN, from cells of slightly less and more volume with the shape and atoms relaxed, at 0 K", "program": "dft", "known_error": "In our tests of r²SCAN on three strongly magnetic metals, the net moment's fall with pressure was within 12% of the measured one in two of them, but three times too small in YFe₂, and in 29 crystals whose d ln m/d ln V was 1 or more, another meta-GGA found no magnetic order in half, and typically differed by a factor of two in the rest."}, "notes": ["r²SCAN can give V, Cr or Mn moments that are too large, or that the real metal lacks, and may then make it far too soft. In one test, on ten metals in which a third or more of the atoms were of those elements and had at least 1 μB, three bulk moduli were 24 to 43% below the measured ones, and the rest within 18%.", "The values leave out spin–orbit coupling.", "The remaining notes are on the crystal's structure and ground state.", "r²SCAN puts the magnetic metals Cr, Fe and Co too low in energy beside many of their compounds, so one that has been made can seem unstable, most of all where that element is among its competing phases.", "r²SCAN can give a metal moments that are too large, or that the real one lacks, and can choose the wrong order."], "values": {"log_moment_slope_with_log_volume": 4.64, "hydrostatic_bulk_modulus_GPa": 164}, "structure": {"cell": {"a": 4.181, "c": 5.925}, "sites": [["V", "4i", 0, 0.5, 0.2438], ["Cr", "1a", 0, 0, 0], ["Cr", "1b", 0, 0, 0.5], ["Cr", "1c", 0.5, 0.5, 0], ["Ir", "1d", 0.5, 0.5, 0.5]], "relaxed_in": "r²SCAN", "starting_structure": "a calculated one from the Alexandria database"}, "ground_state": {"method": "r²SCAN", "program": "dft", "energy_above_hull_meV_per_atom": 42, "magnetic_order": "ferrimagnetic"}, "notes_on_the_results": {"notes": ["With 2% less and more volume (steps of 0.02 in ln V), and the shape and atoms relaxed, in the same magnetic order, the pressure changes by +3.47 and −3.07 GPa, which is a bulk modulus of 164 GPa. Each 1% of volume changes a by 0.34% and c by 0.33%.", "The integral of the spin density's size, which is 1.27 μB per atom, changes by −9.42% when squeezed and by +9.15% when stretched, so d ln m/d ln V is 4.64. The net moment changes by +0.009 and −0.011 μB per formula unit."]}, "run_times": {"this_property": ["r²SCAN relaxation in a fixed cell, 5 runs (8 atoms, 864 k-points, spin-polarised): from 10 s (1 step) to 17 s (3 steps) on 16 vCPUs, summing to 69 s."]}}